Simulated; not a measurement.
{"formula": "Cs2ZnBr4", "space_group": "Pnma", "property": "phonon spectrum", "method": {"name": "harmonic phonons by finite displacements in r²SCAN+rVV10", "program": "The DFT code for the forces and phonopy 4.13 for the interpolation, with our own scripts for the force constants and sums", "known_error": "In our tests of r²SCAN on insulators without moments, the highest optical frequency at Γ, without any longitudinal shift, was typically 1.3% from the measured one (91 crystals) and the entropy at 298 K 1.2% (62), with nine in ten within about 6 and 4%, but one soft polar mode was 30% too low."}, "notes": ["The force constants are from frozen waves at 8 distinct wavevectors, on a superlattice that is at least 15 Å across.", "The LO–TO splitting is from Born charges and ε∞ found by perturbation theory with r²SCAN.", "The optical frequencies at Γ are without the shift of the longitudinal modes.", "The sums over the modes are given whether or not the crystal survives to each temperature, and leave out anharmonicity and thermal expansion.", "An instability between the calculated wavevectors could be missed, as could a weak one to a uniform strain.", "The Debye temperature is that of a Debye spectrum with the same mean frequency, and can lie far from the usual one, which rests on the sound waves.", "The dispersion's lines are in the reciprocal axes of the conventional cell, and run from Γ up to the wave that doubles the primitive cell. A point with * is interpolated, which is least sure for the lowest branches, and can make a real mode imaginary. At ζ = 0 the longitudinal modes have their shift for that direction.", "Wavevectors q are in the reciprocal axes of the conventional cell.", "The remaining notes are on the crystal's structure and ground state.", "The gap of a halide in r²SCAN+rVV10 is typically 25 to 35% too narrow, by our tests."], "values": {"has_imaginary_modes": false, "highest_frequency_cm-1": 237, "optical_frequencies_at_gamma_cm-1": [17, 17, 18, 21, 22, 24, 24, 26, 30, 32, 32, 34, 35, 37, 38, 38, 38, 39, 41, 43, 43, 45, 46, 48, 49, 50, 50, 51, 51, 51, 54, 57, 57, 58, 58, 59, 59, 62, 62, 64, 68, 72, 73, 75, 75, 76, 76, 77, 79, 79, 84, 85, 88, 89, 89, 90, 90, 91, 91, 92, 95, 99, 100, 100, 101, 180, 181, 181, 182, 212, 217, 217, 218, 221, 221, 221, 221, 222, 223, 224, 231], "highest_longitudinal_frequency_at_gamma_cm-1": 235, "frequencies_at_zone_boundary_cm-1": {"q = (0, 0, 1/2)": [13, 13, 14, 14, 20, 20, 21, 21, 26, 26, 27, 27, 33, 33, 36, 36, 36, 36, 38, 38, 40, 40, 40, 40, 44, 44, 49, 49, 52, 52, 52, 52, 54, 54, 54, 54, 57, 57, 59, 59, 64, 64, 67, 67, 72, 72, 75, 75, 78, 78, 81, 81, 82, 82, 87, 87, 90, 90, 91, 91, 91, 91, 94, 94, 100, 100, 100, 100, 181, 181, 182, 182, 214, 214, 220, 220, 221, 221, 221, 221, 223, 223, 232, 232], "q = (1/2, 0, 0)": [17, 17, 18, 18, 20, 20, 25, 25, 28, 28, 33, 33, 34, 34, 35, 35, 38, 38, 39, 39, 40, 40, 43, 43, 45, 45, 47, 47, 49, 49, 49, 49, 53, 53, 53, 53, 57, 57, 59, 59, 63, 63, 65, 65, 71, 71, 75, 75, 76, 76, 78, 78, 81, 81, 86, 86, 90, 90, 91, 91, 91, 91, 93, 93, 102, 102, 106, 106, 181, 181, 182, 182, 213, 213, 221, 221, 221, 221, 222, 222, 224, 224, 229, 229], "q = (0, 1/2, 0)": [18, 18, 23, 23, 27, 27, 28, 28, 30, 30, 33, 33, 36, 36, 36, 36, 39, 39, 43, 43, 44, 44, 46, 46, 47, 47, 48, 48, 49, 49, 50, 50, 56, 56, 57, 57, 61, 61, 63, 63, 64, 64, 66, 66, 68, 68, 71, 71, 79, 79, 80, 80, 85, 85, 85, 85, 89, 89, 90, 90, 94, 94, 95, 95, 97, 97, 98, 98, 179, 179, 180, 180, 210, 210, 212, 212, 221, 221, 222, 222, 229, 229, 236, 236], "q = (0, 1/2, 1/2)": [18, 18, 22, 22, 26, 26, 28, 28, 30, 30, 33, 33, 35, 35, 36, 36, 40, 40, 42, 42, 44, 44, 44, 44, 45, 45, 48, 48, 51, 51, 52, 52, 53, 53, 54, 54, 62, 62, 63, 63, 66, 66, 66, 66, 70, 70, 71, 71, 78, 78, 80, 80, 84, 84, 85, 85, 90, 90, 90, 90, 93, 93, 95, 95, 98, 98, 98, 98, 180, 180, 180, 180, 210, 210, 212, 212, 221, 221, 222, 222, 229, 229, 236, 236], "q = (1/2, 0, 1/2)": [19, 19, 20, 20, 22, 22, 26, 26, 27, 27, 31, 31, 32, 32, 33, 33, 38, 38, 40, 40, 42, 42, 43, 43, 48, 48, 48, 48, 48, 48, 49, 49, 51, 51, 54, 54, 57, 57, 58, 58, 60, 60, 64, 64, 73, 73, 74, 74, 75, 75, 78, 78, 83, 83, 88, 88, 90, 90, 90, 90, 91, 91, 92, 92, 102, 102, 105, 105, 181, 181, 182, 182, 214, 214, 221, 221, 221, 221, 221, 221, 226, 226, 229, 229], "q = (1/2, 1/2, 1/2)": [22, 22, 22, 22, 31, 31, 31, 31, 34, 34, 34, 34, 35, 35, 35, 35, 38, 38, 38, 38, 46, 46, 46, 46, 47, 47, 47, 47, 51, 51, 51, 51, 55, 55, 55, 55, 63, 63, 63, 63, 66, 66, 66, 66, 67, 67, 67, 67, 78, 78, 78, 78, 86, 86, 86, 86, 90, 90, 90, 90, 94, 94, 94, 94, 99, 99, 99, 99, 180, 180, 180, 180, 212, 212, 212, 212, 221, 221, 221, 221, 233, 233, 233, 233], "q = (1/2, 1/2, 0)": [23, 23, 23, 23, 30, 30, 30, 30, 34, 34, 34, 34, 35, 35, 35, 35, 41, 41, 41, 41, 44, 44, 44, 44, 47, 47, 47, 47, 50, 50, 50, 50, 57, 57, 57, 57, 62, 62, 62, 62, 66, 66, 66, 66, 68, 68, 68, 68, 77, 77, 77, 77, 85, 85, 85, 85, 92, 92, 92, 92, 94, 94, 94, 94, 98, 98, 98, 98, 180, 180, 180, 180, 212, 212, 212, 212, 221, 221, 221, 221, 232, 232, 232, 232]}, "dispersion_cm-1": {"(ζ, 0, 0)": {"ζ = 0": [0, 0, 0, 17, 17, 18, 21, 22, 23, 23, 27, 30, 32, 32, 34, 35, 37, 38, 38, 38, 39, 41, 43, 43, 45, 46, 48, 49, 50, 50, 51, 51, 52, 54, 57, 57, 58, 58, 59, 59, 62, 64, 64, 68, 72, 73, 75, 75, 76, 77, 79, 79, 80, 84, 85, 88, 89, 89, 90, 90, 91, 91, 92, 96, 99, 100, 101, 111, 181, 181, 181, 182, 212, 217, 218, 221, 221, 221, 221, 222, 223, 224, 228, 234], "ζ = 1/4*": [10, 10, 17, 18, 19, 22, 23, 23, 25, 28, 29, 30, 30, 33, 34, 35, 35, 37, 37, 39, 40, 42, 42, 43, 45, 47, 48, 48, 48, 48, 50, 51, 52, 54, 56, 56, 58, 58, 58, 58, 63, 63, 63, 68, 71, 72, 74, 75, 77, 77, 78, 79, 80, 83, 85, 88, 89, 90, 90, 91, 91, 91, 91, 95, 100, 101, 103, 109, 181, 181, 182, 182, 212, 215, 220, 221, 221, 221, 221, 222, 223, 226, 226, 233], "ζ = 1/2": [17, 17, 18, 18, 20, 20, 25, 25, 28, 28, 33, 33, 34, 34, 35, 35, 38, 38, 39, 39, 40, 40, 43, 43, 45, 45, 47, 47, 49, 49, 49, 49, 53, 53, 53, 53, 57, 57, 59, 59, 63, 63, 65, 65, 71, 71, 75, 75, 76, 76, 78, 78, 81, 81, 86, 86, 90, 90, 91, 91, 91, 91, 93, 93, 102, 102, 106, 106, 181, 181, 182, 182, 213, 213, 221, 221, 221, 221, 222, 222, 224, 224, 229, 229]}, "(0, ζ, 0)": {"ζ = 0": [0, 0, 0, 17, 17, 18, 22, 23, 23, 23, 26, 30, 32, 32, 34, 35, 37, 38, 38, 38, 39, 41, 43, 44, 45, 46, 48, 50, 50, 51, 51, 51, 53, 54, 57, 58, 58, 59, 59, 62, 62, 64, 65, 68, 72, 73, 75, 76, 76, 77, 79, 79, 79, 84, 85, 88, 89, 89, 90, 91, 91, 92, 95, 95, 99, 100, 100, 101, 180, 181, 181, 182, 212, 217, 217, 218, 221, 221, 221, 222, 223, 224, 231, 235], "ζ = 1/4*": [12, 14, 18, 21, 21, 24, 24, 27, 29, 30, 30, 31, 33, 35, 36, 37, 37, 39, 39, 39, 41, 42, 43, 45, 46, 46, 47, 49, 49, 49, 50, 54, 55, 56, 57, 57, 59, 59, 59, 62, 63, 65, 66, 68, 70, 70, 71, 74, 78, 79, 79, 81, 81, 84, 85, 87, 87, 90, 90, 92, 94, 95, 95, 96, 97, 98, 98, 99, 180, 180, 180, 181, 211, 213, 214, 215, 221, 222, 222, 223, 226, 226, 233, 236], "ζ = 1/2": [18, 18, 23, 23, 27, 27, 28, 28, 30, 30, 33, 33, 36, 36, 36, 36, 39, 39, 43, 43, 44, 44, 46, 46, 47, 47, 48, 48, 49, 49, 50, 50, 56, 56, 57, 57, 61, 61, 63, 63, 64, 64, 66, 66, 68, 68, 71, 71, 79, 79, 80, 80, 85, 85, 85, 85, 89, 89, 90, 90, 94, 94, 95, 95, 97, 97, 98, 98, 179, 179, 180, 180, 210, 210, 212, 212, 221, 221, 222, 222, 229, 229, 236, 236]}, "(0, 0, ζ)": {"ζ = 0": [0, 0, 0, 17, 17, 18, 21, 23, 23, 24, 26, 30, 32, 34, 35, 37, 37, 38, 38, 38, 39, 41, 43, 43, 45, 46, 48, 49, 50, 50, 51, 51, 53, 54, 57, 57, 58, 58, 59, 61, 62, 62, 64, 68, 72, 73, 75, 76, 76, 77, 79, 79, 81, 85, 86, 88, 89, 90, 90, 91, 91, 92, 94, 95, 99, 100, 100, 101, 180, 181, 181, 182, 212, 217, 218, 221, 221, 221, 221, 221, 222, 224, 231, 232], "ζ = 1/4*": [7, 7, 14, 16, 17, 18, 22, 23, 23, 23, 27, 30, 31, 35, 35, 36, 37, 37, 38, 38, 39, 40, 42, 43, 44, 45, 47, 48, 50, 51, 52, 52, 53, 54, 54, 56, 57, 58, 59, 61, 62, 63, 66, 68, 71, 73, 74, 75, 77, 78, 79, 80, 81, 85, 86, 88, 90, 90, 90, 91, 91, 92, 94, 95, 99, 100, 101, 101, 181, 181, 181, 182, 212, 215, 219, 221, 221, 221, 221, 221, 222, 224, 231, 232], "ζ = 1/2": [13, 13, 14, 14, 20, 20, 21, 21, 26, 26, 27, 27, 33, 33, 36, 36, 36, 36, 38, 38, 40, 40, 40, 40, 44, 44, 49, 49, 52, 52, 52, 52, 54, 54, 54, 54, 57, 57, 59, 59, 64, 64, 67, 67, 72, 72, 75, 75, 78, 78, 81, 81, 82, 82, 87, 87, 90, 90, 91, 91, 91, 91, 94, 94, 100, 100, 100, 100, 181, 181, 182, 182, 214, 214, 220, 220, 221, 221, 221, 221, 223, 223, 232, 232]}}, "density_of_states": {"bin_width_cm-1": 20, "percent_of_modes": [3, 21, 22, 16, 17, 2, 0, 0, 2, 3, 5, 10]}, "mean_frequency_cm-1": 87, "mean_frequency_by_element_cm-1": {"Cs": 50, "Zn": 156, "Br": 89}, "debye_temperature_of_the_mean_frequency_K": 167, "widest_gap_cm-1": 68, "branch_groups": [{"branches": 68, "range_cm-1": [0, 111], "kinetic_energy_percent": {"Br": 57, "Cs": 35}}, {"branches": 4, "range_cm-1": [179, 183], "kinetic_energy_percent": {"Br": 97}}, {"branches": 12, "range_cm-1": [210, 237], "kinetic_energy_percent": {"Zn": 56, "Br": 43}}], "zero_point_energy_meV_per_atom": 16.2, "vibrational_free_energy_meV_per_atom": {"50 K": 13, "100 K": 2, "200 K": -36, "298 K": -85, "600 K": -281, "1000 K": -600}, "vibrational_entropy_J_per_K_mol_atoms": {"50 K": 14.5, "100 K": 27.6, "200 K": 43.3, "298 K": 53.0, "600 K": 70.2, "1000 K": 82.9}, "isochoric_heat_capacity_J_per_K_mol_atoms": {"50 K": 16.2, "100 K": 21.2, "200 K": 23.8, "298 K": 24.4, "600 K": 24.8, "1000 K": 24.9}, "isochoric_specific_heat_at_298_K_J_per_g_K": 0.262, "mean_on_site_force_constant_N_per_m": {"Cs": 23, "Zn": 117, "Br": 54}, "rms_displacement_along_one_axis_at_298_K_Å": {"Cs": 0.2, "Zn": 0.157, "Br": 0.204}, "rms_displacement_along_one_axis_at_0_K_Å": {"Cs": 0.056, "Zn": 0.052, "Br": 0.061}, "rms_displacement_by_axis_at_298_K_Å": {"Cs": {"a": 0.177, "b": 0.196, "c": 0.225}, "Zn": {"a": 0.158, "b": 0.157, "c": 0.155}, "Br": {"a": 0.185, "b": 0.208, "c": 0.218}}}, "structure": {"cell": {"a": 10.167, "b": 7.628, "c": 13.268}, "sites": [["Cs", "4c", 0.0264, 0.25, 0.1657], ["Cs", "4c", 0.3623, 0.25, 0.8971], ["Zn", "4c", 0.2609, 0.25, 0.5789], ["Br", "4c", 0.1889, 0.25, 0.4065], ["Br", "4c", 0.4953, 0.25, 0.6062], ["Br", "8d", 0.1681, -0.0067, 0.6543]], "relaxed_in": "r²SCAN+rVV10", "starting_structure": "a measured one from the Crystallography Open Database"}, "ground_state": {"method": "r²SCAN+rVV10", "program": "dft", "energy_above_hull_meV_per_atom": 0, "magnetic_order": "none"}, "notes_on_the_results": {"notes": ["The zone's boundary is listed only where a wave doubles the cell. The softest mode there has 57% of its kinetic energy on Br, 32% on Cs and 11% on Zn, and moves the atoms mostly along b. Br moves furthest."]}, "run_times": {"this_property": ["r²SCAN+rVV10 single point (28 atoms, 16 k-points): 29 s on 4 vCPUs (AMD EPYC).", "r²SCAN+rVV10 single point, 109 runs: from 13 s (28 atoms, 16 k-points) to 42 s (56 atoms, 8 k-points) on 16 vCPUs, summing to 44 min.", "r²SCAN DFPT permittivity and Born charges with their ground state (28 atoms, 12 k-points, further k-points of its own for the field's response): 59 s on 16 vCPUs (AMD EPYC).", "phonopy, phonon spectrum and thermal properties from given force constants (28 atoms): 5 s on 4 vCPUs (AMD EPYC).", "phonopy, phonon density of states from given force constants (28 atoms): 3 s on 4 vCPUs (AMD EPYC).", "phonopy, phonon dispersion from given force constants (28 atoms): 2 s on 4 vCPUs (AMD EPYC).", "Together these used 12 vCPU-hours."]}}